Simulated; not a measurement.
{"formula": "RbPbCl3", "space_group": "Pm-3m", "property": "orbital make-up of the electronic states", "method": {"name": "r²SCAN+rVV10, with Löwdin's projections of the states", "program": "our DFT code", "known_error": "In our tests on 61 crystals, our DFT code and VASP agreed within 0.05 eV on a centre and 1 point on a share nine times in ten, but another choice of orbitals often changes a share by 10 to 60% of itself, and typically moves a centre by 0.1 eV, or by 0.3 for an early metal's d and 0.7 for a metal's p."}, "notes": ["Our DFT code projects the states on free atoms' orbitals, made orthogonal by Löwdin's method, and our own script averages over energy, so counts and shares are approximate.", "A shell's centre is the mean energy of the middle 80% of its filled states, over all its element's atoms, and its marks are the means around their 10% and 90% points. Its count includes its share of the bonds, so a formally empty shell has one too.", "Energies are from the valence-band top, and states are counted down to −17 eV. A shell may have gaps between its marks, so its centre is a mean and needn't be a level. Weight in a distant band can pull a mark far out, and the centre too.", "The shares of the highest filled and the lowest empty state are means over any states that are degenerate with them. Those within 0.3 eV can differ, since a flatter band nearby can outweigh that state.", "The rest of the states lies in shells that aren't named, such as most elements' outer s, or in no orbital, as between the atoms. Most metals' empty p shells aren't projected on, so their neighbours' counts and shares take in part of that weight.", "These states are calculated without spin–orbit coupling, which would split Pb 6p and Rb 4p, and could mix or swap the make-up of the band edges.", "The remaining notes are on the crystal's structure and ground state.", "Without spin–orbit coupling, the gap in r²SCAN+rVV10 of a halide of Tl or Pb is typically about 10% too narrow.", "With spin–orbit coupling a gap in r²SCAN+rVV10 is usually too narrow, so it needn't be nearer the real one than the gap without."], "caution": "The crystal's structure or ground state is in some doubt; see the notes after the results.", "values": {"filled_shells": {"Rb 4p": {"electrons_per_atom": 6.0, "centre_eV": -11.4, "lower_mark_eV": -11.4, "upper_mark_eV": -11.4}, "Pb 6s": {"electrons_per_atom": 1.9, "centre_eV": -6.95, "lower_mark_eV": -9.9, "upper_mark_eV": -1.5}, "Pb 6p": {"electrons_per_atom": 1.3, "centre_eV": null, "lower_mark_eV": null, "upper_mark_eV": -2.8}, "Cl 3p": {"electrons_per_atom": 5.6, "centre_eV": -3.14, "lower_mark_eV": -4.6, "upper_mark_eV": -2.3}}, "shares_within_0.3_eV_of_the_valence_band_top_percent": {"Cl 3p": 61, "Pb 6s": 33, "Pb 6p": 4, "the rest": 1}, "shares_within_0.3_eV_of_the_conduction_band_bottom_percent": {"Pb 6p": 83, "Cl 3p": 2, "the rest": 14}, "shares_of_the_highest_filled_state_percent": {"Cl 3p": 65, "Pb 6s": 35}, "shares_of_the_lowest_empty_state_percent": {"Pb 6p": 86, "the rest": 14}}, "structure": {"cell": {"a": 5.612}, "sites": [["Rb", "1a", 0, 0, 0], ["Pb", "1b", 0.5, 0.5, 0.5], ["Cl", "3c", 0, 0.5, 0.5]], "relaxed_in": "r²SCAN+rVV10", "starting_structure": "a calculated one from the Materials Cloud three-dimensional crystals database, as copied in the data set Massive Atomic Diversity"}, "ground_state": {"method": "r²SCAN+rVV10", "program": "our DFT code", "energy_above_hull_meV_per_atom": 91, "magnetic_order": "none"}, "notes_on_the_results": {"notes": ["Part of Pb 6p lies far down, among the s bands, which pull its lower mark down to −15.5 eV, and can pull its centre too, which comes out at −6.21 eV, so neither is given as a value.", "The highest energy at which Rb 4p holds most of the states is −11.37 eV, and the next band begins 2.15 eV above that.", "The remaining notes are on the crystal's structure and ground state.", "Another structure of this formula, one built by analogy with a form of RbPbI₃, in space group Pnma, lies 72 meV per atom below the crystal."]}, "run_times": {"this_property": ["Our DFT code, r²SCAN+rVV10 single point with density of states (5 atoms, 5×5×5 k-mesh, 10×10×10 k-mesh for the density of states): 12 s on 4 vCPUs (AMD EPYC)."]}}